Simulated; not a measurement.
{"material": "amorphous Hf₀.₈Sn₀.₂O₂ on 4H-SiC", "family": "amorphous insulators on GaN and silicon carbide", "design": {"channel": "4H-SiC", "host": "Hf", "guest": "Sn", "share": 0.2, "nitrogen": 0}, "what": "one cell of amorphous Hf₀.₈Sn₀.₂O₂", "formula": "Hf28Sn7O70", "method": "Quenched from the melt with the learned potential PET-MAD, which also gave the vibrations, and relaxed with its cell in r²SCAN (our DFT code). The gap with vibrations is from one snapshot, so its difference from the gap at rest is noisy. A gap is at Γ. It passes over one filled level for every 20 anions, and up to as many empty ones that are spread over fewer than ten atoms. The optical permittivity is from r²SCAN in VASP.", "check_against_measurements": {"summary": "Barriers for holes were compared with 18 photoemission values from three groups, mostly of simple oxides on GaN. A change of insulator within one group's values was 0.63 eV off, against 1.03 eV for predicting no change, but among the metal oxides alone it was hardly better than predicting no change. Barriers for electrons failed the same check (1.6 eV off, no better than no change), and oxynitrides, the interface's own dipole and the other properties are unchecked.", "properties": {"barrier for holes": {"bar": "missed, with an error in a change of 0.63 eV, where 0.5 was allowed and predicting no change gives 1.03", "least_change_taken_as_resolved": "0.65 eV"}}, "failed": {"barrier for electrons": "an error in a change of 1.63 eV, against a bar of 0.50 and 1.60 for predicting no change"}}, "known_limit": "Against 12 measured cases on GaN and SiC, ten of this method's conduction edges were within about 0.8 eV, as often high as low. MgO's was about 3 eV too low, and that of an oxide of Al and Ti 1.5 eV too high. So a change in the barrier for electrons between insulators was no better than predicting none.", "caveats": ["By our own rule, a cell is partly crystallised if its cations' strongest Bragg peak is over half a perfect crystal's. Glassy ones have 0.15 to 0.4 of it, and some lie between.", "The hybrid's gaps of these glasses can miss those of real films by about 2 eV either way. Silica's is 9.9 eV against a measured 8.9 (Afanas'ev and Stesmans, 2000), and MgO's barriers on GaN are 2.3 eV for holes and 0.1 for electrons, against a measured 1.2 and 2.8 (Supardan and colleagues, 2019)."], "quench_ps": 14.4, "partly_crystallised": false, "density_g_cm3": 8.331, "optical_permittivity_zz": 4.125, "gap_ev": {"r2scan": 3.424, "hse06": 4.478, "dielectric_dependent_pbe0": 5.16, "dielectric_dependent_pbe0_with_vibrations": 4.809}, "cations": {"Hf": {"anions_around": 6.5, "median_bond_angstrom": 2.112}, "Sn": {"anions_around": 5.714, "median_bond_angstrom": 2.051}}, "largest_force_left_ev_angstrom": 0.037, "structure_from_learned_potential": {"lattice_angstrom": [[11.121, 0.0, 0.0], [0.0, 11.121, 0.0], [0.0, 0.0, 11.121]], "sites_fractional": [["O", 0.3418, 0.4215, 0.7721], ["Hf", 0.0334, 0.9661, 0.0451], ["Hf", 0.4109, 0.9406, 0.6895], ["O", 0.8493, 0.29, 0.7969], ["Hf", 0.3457, 0.0796, 0.2738], ["O", 0.9241, 0.9701, 0.6408], ["O", 0.3719, 0.6619, 0.8625], ["Hf", 0.6215, 0.9172, 0.9339], ["O", 0.757, 0.7835, 0.8671], ["O", 0.5449, 0.7509, 0.9861], ["Hf", 0.1684, 0.2357, 0.4553], ["O", 0.0987, 0.898, 0.2072], ["O", 0.7208, 0.5997, 0.7343], ["Hf", 0.6823, 0.4441, 0.0778], ["O", 0.2621, 0.9158, 0.8133], ["O", 0.4687, 0.8847, 0.5203], ["O", 0.0408, 0.9025, 0.8691], ["O", 0.9242, 0.7392, 0.6846], ["O", 0.4285, 0.7232, 0.1919], ["Hf", 0.1746, 0.7541, 0.8972], ["O", 0.8909, 0.8414, 0.107], ["O", 0.6646, 0.8308, 0.2968], ["Hf", 0.4193, 0.3642, 0.2209], ["O", 0.0061, 0.6801, 0.9539], ["O", 0.6689, 0.5459, 0.386], ["O", 0.5089, 0.5856, 0.6654], ["O", 0.1555, 0.6416, 0.7533], ["Sn", 0.9029, 0.6604, 0.109], ["O", 0.0983, 0.3567, 0.3568], ["O", 0.7274, 0.0535, 0.3509], ["O", 0.3347, 0.4294, 0.0347], ["Hf", 0.6536, 0.6101, 0.5554], ["Sn", 0.8733, 0.6432, 0.8276], ["Sn", 0.7139, 0.3631, 0.407], ["O", 0.2662, 0.0106, 0.6027], ["O", 0.9233, 0.9377, 0.3637], ["O", 0.5281, 0.5174, 0.1712], ["O", 0.4688, 0.0039, 0.8825], ["Sn", 0.3287, 0.5879, 0.6979], ["O", 0.767, 0.3892, 0.2337], ["Hf", 0.1972, 0.2916, 0.0401], ["O", 0.5899, 0.2734, 0.8126], ["O", 0.507, 0.1008, 0.6456], ["O", 0.7854, 0.4589, 0.5499], ["O", 0.5441, 0.3258, 0.3511], ["O", 0.115, 0.3537, 0.8876], ["Hf", 0.2664, 0.8119, 0.1833], ["Hf", 0.4669, 0.2143, 0.5012], ["O", 0.5476, 0.3175, 0.069], ["O", 0.3077, 0.2606, 0.5855], ["Hf", 0.3396, 0.7565, 0.4653], ["Hf", 0.0702, 0.6733, 0.5925], ["O", 0.2403, 0.6745, 0.054], ["O", 0.3374, 0.2475, 0.366], ["Hf", 0.7796, 0.8756, 0.6919], ["Sn", 0.7915, 0.9503, 0.2165], ["O", 0.7322, 0.6247, 0.1531], ["Hf", 0.6794, 0.1676, 0.7045], ["O", 0.2105, 0.7074, 0.3281], ["O", 0.0857, 0.3275, 0.6111], ["Hf", 0.588, 0.664, 0.2715], ["Sn", 0.6122, 0.9374, 0.4373], ["O", 0.012, 0.5648, 0.4739], ["O", 0.2023, 0.888, 0.0221], ["O", 0.9542, 0.4928, 0.7698], ["Hf", 0.1034, 0.9447, 0.3834], ["Hf", 0.8679, 0.0753, 0.4844], ["O", 0.1223, 0.1351, 0.7687], ["O", 0.1176, 0.8338, 0.5319], ["Hf", 0.5757, 0.6706, 0.8227], ["O", 0.2987, 0.9087, 0.3475], ["O", 0.246, 0.5932, 0.532], ["Hf", 0.4643, 0.3453, 0.9072], ["Hf", 0.2122, 0.2859, 0.7411], ["O", 0.0267, 0.3271, 0.0986], ["Hf", 0.1087, 0.983, 0.6921], ["Hf", 0.9336, 0.3737, 0.9245], ["Hf", 0.3095, 0.0313, 0.961], ["O", 0.8329, 0.5267, 0.9752], ["O", 0.0167, 0.5755, 0.2065], ["O", 0.5685, 0.8362, 0.7479], ["O", 0.6266, 0.2784, 0.553], ["Hf", 0.9115, 0.3684, 0.6419], ["O", 0.8662, 0.2392, 0.3738], ["O", 0.4905, 0.0742, 0.3837], ["Hf", 0.1322, 0.5347, 0.3348], ["O", 0.8351, 0.2089, 0.6003], ["O", 0.3334, 0.2147, 0.1424], ["O", 0.9119, 0.0803, 0.1441], ["O", 0.4947, 0.6726, 0.4309], ["Hf", 0.4117, 0.6096, 0.0419], ["O", 0.5547, 0.5128, 0.9343], ["O", 0.7226, 0.0174, 0.8085], ["O", 0.8025, 0.303, 0.0336], ["O", 0.3376, 0.7677, 0.6459], ["O", 0.6747, 0.9801, 0.0853], ["O", 0.2934, 0.4759, 0.2673], ["O", 0.3196, 0.2172, 0.898], ["Sn", 0.8888, 0.2559, 0.1923], ["O", 0.1715, 0.1033, 0.3181], ["O", 0.3704, 0.9748, 0.1266], ["O", 0.7099, 0.7789, 0.5459], ["O", 0.7115, 0.0103, 0.5734], ["O", 0.1432, 0.1129, 0.0249], ["O", 0.0562, 0.0887, 0.5052]]}, "structure_after_r2scan": {"lattice_angstrom": [[11.032, 0.068, -0.033], [0.068, 11.243, 0.302], [-0.033, 0.302, 11.176]], "sites_fractional": [["O", 0.3459, 0.4202, 0.7736], ["Hf", 0.0295, 0.9752, 0.0454], ["Hf", 0.4078, 0.9316, 0.6803], ["O", 0.8652, 0.274, 0.8107], ["Hf", 0.3448, 0.0824, 0.2698], ["O", 0.9229, 0.9674, 0.643], ["O", 0.3802, 0.6547, 0.8602], ["Hf", 0.6134, 0.9098, 0.9313], ["O", 0.7526, 0.7715, 0.8658], ["O", 0.5429, 0.7444, 0.9832], ["Hf", 0.1713, 0.2348, 0.4615], ["O", 0.1024, 0.9113, 0.2061], ["O", 0.7208, 0.5969, 0.7306], ["Hf", 0.6828, 0.4495, 0.0817], ["O", 0.2536, 0.8982, 0.7964], ["O", 0.4688, 0.8822, 0.5144], ["O", 0.0333, 0.9125, 0.8699], ["O", 0.9248, 0.7382, 0.6865], ["O", 0.4284, 0.7283, 0.1885], ["Hf", 0.1602, 0.7601, 0.8956], ["O", 0.896, 0.8435, 0.1133], ["O", 0.6662, 0.8304, 0.2972], ["Hf", 0.4168, 0.37, 0.2241], ["O", 0.998, 0.682, 0.9499], ["O", 0.6728, 0.5484, 0.3867], ["O", 0.509, 0.5869, 0.6649], ["O", 0.155, 0.6441, 0.7582], ["Sn", 0.8994, 0.6653, 0.1037], ["O", 0.1, 0.3673, 0.3748], ["O", 0.727, 0.052, 0.3446], ["O", 0.3365, 0.4345, 0.034], ["Hf", 0.6543, 0.61, 0.5542], ["Sn", 0.8711, 0.634, 0.825], ["Sn", 0.7153, 0.3685, 0.411], ["O", 0.2661, 0.0129, 0.5855], ["O", 0.926, 0.9451, 0.3662], ["O", 0.5288, 0.5218, 0.1728], ["O", 0.4551, 0.9921, 0.8749], ["Sn", 0.3275, 0.589, 0.7024], ["O", 0.7716, 0.3923, 0.239], ["Hf", 0.1996, 0.2919, 0.0416], ["O", 0.5887, 0.2622, 0.8171], ["O", 0.5042, 0.094, 0.6437], ["O", 0.787, 0.4508, 0.5547], ["O", 0.545, 0.3309, 0.3541], ["O", 0.116, 0.3462, 0.8848], ["Hf", 0.2687, 0.8232, 0.177], ["Hf", 0.4669, 0.2116, 0.4966], ["O", 0.5505, 0.321, 0.0787], ["O", 0.3124, 0.2636, 0.5874], ["Hf", 0.3428, 0.7547, 0.4603], ["Hf", 0.0702, 0.6774, 0.5922], ["O", 0.24, 0.6853, 0.0507], ["O", 0.3358, 0.2489, 0.3665], ["Hf", 0.7777, 0.8708, 0.6923], ["Sn", 0.7908, 0.9508, 0.215], ["O", 0.7309, 0.6287, 0.1491], ["Hf", 0.6692, 0.1584, 0.7047], ["O", 0.2116, 0.7132, 0.3272], ["O", 0.0852, 0.3095, 0.6234], ["Hf", 0.5885, 0.6675, 0.2668], ["Sn", 0.6147, 0.9347, 0.4344], ["O", 0.0114, 0.5845, 0.468], ["O", 0.1966, 0.8923, 0.014], ["O", 0.9496, 0.4848, 0.7709], ["Hf", 0.1067, 0.9505, 0.3822], ["Hf", 0.8652, 0.0751, 0.4861], ["O", 0.1762, 0.1148, 0.7828], ["O", 0.1153, 0.8403, 0.5375], ["Hf", 0.5756, 0.6671, 0.821], ["O", 0.3003, 0.9099, 0.3428], ["O", 0.2448, 0.5952, 0.5363], ["Hf", 0.473, 0.3453, 0.9145], ["Hf", 0.2243, 0.2856, 0.7457], ["O", 0.0289, 0.3251, 0.1046], ["Hf", 0.1105, 0.9847, 0.6818], ["Hf", 0.9348, 0.37, 0.9302], ["Hf", 0.2901, 0.0341, 0.9326], ["O", 0.8339, 0.5243, 0.9776], ["O", 0.0174, 0.5808, 0.2031], ["O", 0.5674, 0.8353, 0.7446], ["O", 0.6247, 0.2746, 0.5533], ["Hf", 0.911, 0.3532, 0.653], ["O", 0.8675, 0.2364, 0.3783], ["O", 0.4913, 0.0758, 0.3805], ["Hf", 0.1314, 0.5434, 0.3352], ["O", 0.8323, 0.2, 0.6096], ["O", 0.3328, 0.2268, 0.1503], ["O", 0.9061, 0.0843, 0.1427], ["O", 0.4989, 0.6733, 0.4283], ["Hf", 0.407, 0.6115, 0.0425], ["O", 0.5643, 0.509, 0.9345], ["O", 0.7182, 0.0065, 0.806], ["O", 0.7999, 0.3058, 0.0412], ["O", 0.3382, 0.7645, 0.639], ["O", 0.6743, 0.9689, 0.078], ["O", 0.2922, 0.4848, 0.2643], ["O", 0.3292, 0.2226, 0.9096], ["Sn", 0.8868, 0.2548, 0.1975], ["O", 0.1704, 0.1105, 0.3219], ["O", 0.3559, 0.9892, 0.1197], ["O", 0.7087, 0.7789, 0.5453], ["O", 0.7085, 0.0068, 0.57], ["O", 0.1403, 0.1183, 0.0256], ["O", 0.0548, 0.0891, 0.5112]]}, "run_times": ["r²SCAN and HSE06 on the channel's crystal in our DFT code (8 atoms): 8 s on 16 vCPUs (Intel Xeon).", "melt, quench and vibrations of the glass with PET-MAD, 6 runs (105 atoms): 1,996 to 2,386 s each on 4 vCPUs (AMD EPYC).", "r²SCAN relaxation of the glass in our DFT code, 6 runs (105 atoms): 234 to 1,373 s each on 16 vCPUs (Intel Xeon).", "levels of the glass in our DFT code, once with HSE06 and twice with dielectric-dependent PBE0, 6 runs (105 atoms): 673 to 1,485 s each on 16 vCPUs (Intel Xeon).", "melt and quench of the insulator on the channel with PET-MAD, 10 runs (270 atoms): 1,132 to 1,553 s each on 16 vCPUs (AMD EPYC, Intel Xeon).", "r²SCAN relaxation of the stack in our DFT code, 10 runs (366 atoms): 255 to 755 s each on 16 vCPUs (Intel Xeon)."]}